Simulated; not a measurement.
{"formula": "Er5(BO3)2F9", "space_group": "C2/c", "property": "effective masses", "method": {"name": "r²SCAN without spin–orbit coupling or phonons, as the bare bands' conductivity masses, averaged over each edge's carriers at 300 K", "program": "Our DFT code and BoltzTraP2 26.3.1"}, "notes": ["A carrier's mass is the harmonic mean over directions.", "The distance to the next band is the least at one k-point, among the states within 0.1 eV of the edge.", "Real 4f levels, which are left out, can lie within the gap, and then take the place of a band edge.", "Values are capped at 50 mₑ. A heavier mass is only rough, and the interpolation's noise can make it far too light.", "Coordinates of k are in the reciprocal axes of the conventional cell.", "The remaining notes are on the crystal's structure and ground state.", "Er is calculated as trivalent, with its 4f electrons held in the core, so their moment and levels are left out. Its PAW file is pslibrary's, regenerated with an added f projector that was set by agreement with VASP.", "The gap in r²SCAN is usually too narrow, but the 4f levels that are left out, above all Pr's and Tb's, can really lie inside a wide gap, and make the real one narrower still."], "caution": "Some of these results are doubtful; see the notes after them.", "structure": {"cell": {"a": 20.184, "b": 5.994, "c": 8.162, "beta": 100.21}, "sites": [["Er", "4e", 0, 0.1097, 0.25], ["Er", "8f", 0.1098, 0.389, 0.906], ["Er", "8f", 0.1939, 0.1217, 0.3194], ["B", "8f", 0.1114, 0.0964, 0.5626], ["O", "8f", 0.0909, 0.2404, 0.4342], ["O", "8f", 0.0927, 0.1036, 0.7166], ["O", "8f", 0.1594, 0.0603, 0.0391], ["F", "4e", 0, 0.4864, 0.25], ["F", "8f", 0.0314, 0.182, 0.9859], ["F", "8f", 0.1321, 0.4267, 0.1852], ["F", "8f", 0.2108, 0.4251, 0.4812], ["F", "8f", 0.2251, 0.2213, 0.7869]], "relaxed_in": "r²SCAN", "starting_structure": "a calculated one from the Materials Project"}, "values": {"electron_mass_mₑ": 1.0, "electron_masses_by_direction_mₑ": {"at 2° from a": 0.86, "along b": 1.0, "at 2° from the normal to the ab plane": 1.2}, "electron_density_of_states_mass_mₑ": 0.95, "effective_density_of_conduction_states_at_300_K_per_cm3": 2.3e+19, "conduction_bottom_at": "Γ", "distance_to_the_next_conduction_band_eV": 0.36, "hole_mass_mₑ": 6.5, "hole_masses_by_direction_mₑ": {"along c": 2.4, "along b": 24, "normal to the bc plane": "over 50"}, "hole_density_of_states_mass_mₑ": 12, "effective_density_of_valence_states_at_300_K_per_cm3": 1e+21, "valence_top_at": "zone-boundary point k = (1, 0, 0)", "distance_to_the_next_valence_band_eV": 0.0}, "ground_state": {"method": "r²SCAN", "program": "our DFT code", "energy_above_hull_meV_per_atom": 15, "magnetic_order_without_4f_moments": "none"}, "notes_on_the_results": {"notes": ["The valence band comes within 0.02 eV of its top at Γ too.", "Holes, whose edge lies at the zone-boundary point k = (1, 0, 0): 2.43 mₑ along c, 24.1 along b and 150 normal to the bc plane, with a harmonic mean of 6.52. Their band comes within 0.02 eV of that edge at Γ, where the gap counts as direct. Their density-of-states mass, with all bands and valleys, is 11.8 mₑ. At the edge's own wavevector, the next band lies 0.02 eV lower. Among the states within 0.1 eV of the edge, that vertical distance falls to zero."], "on_the_method": {"known_error": "We have no test on bands as narrow as its holes', whose masses depend strongly on the functional, and whose real carriers often hop as small polarons."}}, "run_times": {"this_property": ["Our DFT code, r²SCAN single point with band energies, 6 runs (44 atoms, 25 k-points): from 8 s (bands at 1 k-point) to 2.0 min (bands at 320 k-points) on 16 vCPUs, summing to 6.7 min.", "BoltzTraP2, band interpolation and Boltzmann transport (44 atoms, 6 bands, 550 irreducible k-points): 5 s on 4 vCPUs (AMD EPYC).", "Together these used 1.8 vCPU-hours."]}}